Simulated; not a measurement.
{"film": "amorphous In–Ga–Zn oxide (In:Ga:Zn = 1:1:4)", "defect": "two H in an oxygen vacancy", "series": "Pairs of H in oxygen vacancies in amorphous In–Ga–Zn oxide (In:Ga:Zn = 1:1:4), from site to site", "method": "Plane-wave PAW DFT in our DFT code, at the one k-point (¼, ¼, ¼) and at the film's own fixed lattice. r²SCAN found the structures, with the middle of a smooth cutoff at 330 eV in the searches and then at 540 eV. HSE06, DD-PBE0 and HISS are single points at those structures, at 510 eV. DD-PBE0 has 1/ε∞ = 0.272 of exact exchange, by the film's calculated ε∞, and HISS is a double range-separated hybrid. An even number of electrons was relaxed without spin, and then tested for a lower magnetic state in r²SCAN, but in the hybrids only at saddles with a narrow gap. \"HSE06, relaxed\" is no single point, but has each structure converged again in HSE06. At each charge DFT relaxed starting structures about the site, and for a full shell that stayed there a learned potential proposed more. The lowest form at the site was taken, which needn't be the lowest in the cell. Where hops were searched, it then settled, step by step, into any lower minimum that it reaches with its electrons kept, either over less than 0.2 eV or, if that minimum is no hop away, by a way no higher than its lowest hop. Values are for the settled form unless they say otherwise. At charge 0 only forms with both H on metals were searched, and others may lie lower. At +2, which was searched less widely, the pair is H₂, or one H on metal with a hydroxyl near it. A formation energy has the Fermi level at the conduction edge, counts O from ½O₂ and H from ½H₂ at rest, and has Kumagai and Oba's correction for a charge's images. A level (q/q′) is the Fermi level at which those charges tie. Levels are counted from the same method's conduction edge in the perfect cell, with its atoms at rest, so a negative one is in the gap and a positive one in the band. That edge is at Γ, from a 2×2×2 mesh. Electrons that spread over more than a quarter of the atoms are the band's, and give no value. Atoms' shares and charges, lengths and harmonic wavenumbers are r²SCAN's. A free energy adds the ideal gas and three modes for each atom that comes or goes, and no other change in the film's vibrations or edges. To see whether the glass itself had relaxed, each full shell's form was undone, with any missing O put back in the best of up to 25 holes. A form one hop away wasn't, and may include such a gain. It's the end of one of the lowest few hops, and others may end lower. In, Ga and Zn count as bonded to O within 2.65, 2.35 and 2.5 Å, and to H within 2.45, 2.2 and 2.25. A bond to O is broken or made if it passes that by 0.15 Å on both sides. Coordinates are in Å from the O, the vacant site, the H or the middle of two H.", "film's_making": "The film is modelled by 6 cubic, periodic and stoichiometric cells of 156 atoms, with no surface and no hydrogen of their own. A learned potential cooled each from a melt, at 10 K/ps from 1,900 to 700 K, at no pressure. 2 more of this film's cells were dropped for beginning to crystallise. r²SCAN relaxed the cells to zero pressure, though a cube keeps a shear stress of about 1 GPa, and aged them: it put a vacancy (neutral, and +2) or a proton at each O, or a hydride beside each metal atom, relaxed, undid that and relaxed again, and kept any form that was over 0.04 eV lower with no O–O or metal–metal bond. A wider search can still find lower ones. A sputtered or ALD film isn't made so, and its structure may differ.", "known_errors": "At 34 sites r²SCAN's search was repeated with twice the effort and another seed. Of their 60 forms, 49 kept their energy within 0.05 eV. Seven came out lower, by up to 0.4 eV (about 30% of r²SCAN's gap), and four higher, by up to 0.75. Forms in five compositions were relaxed again in cells eight times as large, in r²SCAN at the lower cutoff and with no new search. Some bare vacancies then gave their electrons to the band, and fell by 0.4 to 1.5 eV (30% of r²SCAN's gap or more), so the small cell can hold forms that a film wouldn't. They were all three neutral ones whose filled level lay within 0.3 eV of the conduction edge, three of 13 from there to 0.7, and seven of nine at +1 within 0.6, but none of 13 deeper forms. With electrons kept at the defect, 39 levels moved by 0.05 eV (root mean square; 4% of that gap), and 81 formation energies by 0.06, but 20 others, in which more than five atoms move over 0.5 Å, by 0.18 (15%). At the same structures, 16 r²SCAN levels differed in VASP by 0.04 eV, and 40 formation energies by 0.07 (root mean squares; 3 and 5% of the gap). From each method's conduction edge, 29 levels lay on average 0.57 eV higher in r²SCAN than in the RPA with G₀W₀'s edge, and 0.40 higher in HSE06 (19 and 14% of G₀W₀'s gap). DD-PBE0's and HISS's differed from the RPA's by 2 and 5% of it (root mean squares), though their gaps are 17% wider.", "lab_check": "We found no measured thermodynamic level or formation energy of this defect in an amorphous film, so those and their trends with composition are unchecked. HSE06's gap of amorphous InGaZnO₄ is 21% under measured ones, and DD-PBE0's and HISS's are 8 to 9% over.", "cell": {"atoms": "In12 Ga12 Zn48 O84", "side_Å": 12.52, "film's_density_g/cm³": 5.7}, "site": "cell 4, site 130 (InZn3), an O that was chosen at random, apart from its cell's others, but its defect then led to a lower form of the cell, in which it needn't be a typical one", "that_O_in_the_perfect_film": {"its_metals_(and_how_many_O_each_has)": "Zn at 1.93 Å (4 O), Zn at 1.96 Å (4 O), Zn at 1.99 Å (4 O), In at 2.32 Å (6 O)", "Bader_charge_e": -1.29, "electron's_potential_energy_over_the_mean_at_O_eV": 0.1, "atoms_within_3.5_Å_xyz": "O 0.00 0.00 0.00; Zn 1.04 0.49 -1.55; Zn 0.09 1.72 0.95; Zn -1.89 -0.62 -0.16; In 0.45 -1.92 1.23; O -1.62 -1.64 1.56; O 2.46 -1.46 0.80; O -1.39 1.43 2.24; O -1.72 -1.65 -1.88; O -0.16 1.96 -2.34; O 1.24 -1.21 -2.54; Ga -0.04 -2.43 -2.04; Zn 2.44 0.09 2.05; O 1.67 1.87 1.99; O 0.84 -0.68 3.05; O 0.26 -3.27 -0.41; O -0.14 3.45 0.06"}, "cell's_gap_eV": {"r²SCAN": 1.26, "HSE06": 2.42, "DD-PBE0": 3.32, "HISS": 3.31, "HSE06, relaxed": 2.46}, "calculated_static_permittivity_in_the_correction": 12.2, "charges": [{"charge": "+2", "starting_structures": "31, of which 2 went to another place or bonding", "hydrogen_is": "one H on metal and a hydroxyl", "hydrogen": [{"nearest_O_Å": 2.773, "its_metals": "Zn at 1.67 Å (3 O), Zn at 1.69 Å (3 O)", "other_H_Å": 3.61, "Bader_charge_e": -0.43}, {"nearest_O_Å": 0.982, "next_O_Å": 1.95, "between_those_O_Å": 2.93, "nearest_O's_metals": "Zn at 2.02 Å (4 O), Zn at 2.09 Å (4 O), In at 2.27 Å (5 O)", "other_H_Å": 3.61, "Bader_charge_e": 0.6}], "from_the_chosen_site_Å": 2.08, "film's_change": {"furthest_move": "Zn by 1.15 Å", "move_over_0.5_Å": "2 Zn and 1 O", "bonds_broken": "2 Zn–O", "bonds_made": "2 Zn–O"}, "atoms_within_3.5_Å_xyz": "Zn 0.96 -0.16 1.05; O 0.69 -1.52 -0.34; H -0.55 0.14 1.71; H 0.55 -0.14 -1.71; O -1.00 1.98 -0.58; O 2.06 1.21 0.28; O 0.44 0.60 -2.35; Ga -0.77 -2.62 -0.13; In 1.06 2.41 -1.12; Zn -1.56 1.17 -2.17; O -2.42 -1.74 -0.05; Zn -0.61 1.50 2.68; O 1.49 -1.51 2.61; Zn 2.54 -2.20 -0.43", "H's_wavenumbers_cm⁻¹": [3423, 1495, 1059, 1003, 908, 567], "formation_energy_eV": {"r²SCAN": 2.38, "HSE06": 2.65, "DD-PBE0": 3.43, "HISS": 3.53, "HSE06, relaxed": 2.69}, "of_which_the_images'_correction_in_r²SCAN_eV": 0.46, "to_add_for_a_free_energy_eV": {"for its O, against 0.2 bar of O₂": {"100 °C": -0.39}, "for its H, against 0.05 bar of H₂": {"100 °C": 0.76}, "note": "Those two gases can't be in equilibrium together. In H₂, water sets a far lower potential for O, which wasn't calculated."}}, {"charge": "+1", "starting_structures": "2, of which 1 gave electrons to the conduction band", "hydrogen_is": "two H on metals", "hydrogen": [{"nearest_O_Å": 2.682, "its_metals": "Zn at 1.80 Å (3 O), Zn at 1.83 Å (3 O), Zn at 1.99 Å (3 O)", "other_H_Å": 2.269, "Bader_charge_e": -0.4}, {"nearest_O_Å": 2.216, "its_metals": "Zn at 1.68 Å (3 O), Zn at 1.70 Å (3 O)", "other_H_Å": 2.269, "Bader_charge_e": -0.22}], "from_the_chosen_site_Å": 0.95, "film's_change": {"furthest_move": "In by 0.30 Å"}, "formation_energy_eV": {"r²SCAN": 5.04, "HSE06": 5.48, "DD-PBE0": 5.93, "HISS": 6.23, "HSE06, relaxed": 5.44}, "of_which_the_images'_correction_in_r²SCAN_eV": 0.12}, {"charge": "0", "starting_structures": "39", "hydrogen_is": "two H on metals", "hydrogen": [{"nearest_O_Å": 2.597, "its_metals": "Zn at 1.63 Å (3 O), Zn at 1.95 Å (3 O)", "other_H_Å": 2.38, "Bader_charge_e": -0.46}, {"nearest_O_Å": 2.565, "its_metals": "Zn at 1.62 Å (3 O), Zn at 1.71 Å (3 O)", "other_H_Å": 2.38, "Bader_charge_e": -0.45}], "from_the_chosen_site_Å": 0.65, "film's_change": {"furthest_move": "Zn by 0.79 Å", "move_over_0.5_Å": "1 Zn", "bonds_broken": "1 Zn–O"}, "atoms_within_3.5_Å_xyz": "H -1.12 0.07 -0.38; H 1.12 -0.07 0.38; Zn 0.44 1.28 1.17; Zn 1.32 0.09 -1.22; Zn -1.81 -1.37 -0.05; O 0.17 1.48 -2.14; Zn -2.27 1.07 0.83; O -1.12 0.88 2.33; O 0.14 2.95 0.25; O -1.28 -2.18 1.68; O 1.43 -1.67 -2.11; Ga -0.95 2.65 -1.22; In 0.75 -2.67 1.55; O -1.54 -2.43 -1.68; O 1.94 1.41 2.34; Zn 2.64 -0.43 2.24; O 2.67 -2.02 1.00", "H's_wavenumbers_cm⁻¹": [1600, 1548, 1080, 910, 704, 462], "formation_energy_eV": {"r²SCAN": 4.15, "HSE06": 3.97, "DD-PBE0": 3.96, "HISS": 4.01, "HSE06, relaxed": 3.96}, "to_add_for_a_free_energy_eV": {"for its O, against 0.2 bar of O₂": {"100 °C": -0.39}, "for its H, against 0.05 bar of H₂": {"100 °C": 0.62, "250 °C": 0.86}, "note": "Those two gases can't be in equilibrium together. In H₂, water sets a far lower potential for O, which wasn't calculated."}}], "level_(+2/0)_from_the_conduction_edge_eV": {"r²SCAN": 0.89, "HSE06": 0.66, "DD-PBE0": 0.26, "HISS": 0.24, "HSE06, relaxed": 0.63}, "stable_charge_at_the_conduction_edge,_before_any_hop": {"r²SCAN": "+2", "HSE06": "+2", "DD-PBE0": "+2", "HISS": "+2", "HSE06, relaxed": "+2"}, "those_methods_agree_on_it": true, "notes": ["Adding this defect and undoing it lowered the cell by 1.27 eV in r²SCAN, so the search began again from the lower cell, in which the chosen O may have moved, and all values are counted from that.", "At charge +1, the program warns of unconfirmed_state in HSE06, DD-PBE0, HISS and relaxed HSE06."], "note_on_the_runs": "A run of rough relaxations has up to four, with the time of all and the steps of the longest.", "run_times": ["rough r²SCAN relaxations of a search, in our DFT code, 122 runs (156 to 157 atoms): 43 to 680 s each on 8 vCPUs (AMD EPYC).", "relaxations with a learned potential, and not DFT, 8 runs (157 atoms): 6 to 8 s each on one shared H100.", "r²SCAN relaxation and single point, in our DFT code, 7 runs (156 to 157 atoms): 176 to 302 s each on 8 vCPUs (AMD EPYC, Intel Xeon).", "single points in HSE06, DD-PBE0, HISS, with the search for lower states, in our DFT code, 4 runs (156 to 157 atoms): 39 to 139 s each on one H200.", "HSE06 relaxation and single point, in our DFT code, 4 runs (156 to 157 atoms): 19 to 60 s each on one H200.", "r²SCAN force constants by finite differences, in our DFT code, 3 runs (156 to 157 atoms): 236 to 581 s each on 8 vCPUs (AMD EPYC).", "the molecule O₂ in each method, in our DFT code (2 atoms): 50 s on one H200.", "the molecule H₂ in each method, in our DFT code (2 atoms): 51 s on one H200.", "rough r²SCAN relaxations of a search, in our DFT code (156 atoms): 9 s on one H200.", "single points in r²SCAN, HSE06, DD-PBE0, HISS, with the search for lower states, in our DFT code (156 atoms): 98 s on one H200.", "single points in HSE06, with the search for lower states, in our DFT code (156 atoms): 34 s on one H200.", "r²SCAN relaxation and single point, in our DFT code (156 atoms): 16 s on one H200."]}